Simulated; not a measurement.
{"formula": "Bi2Ti3(PO4)6", "space_group": "R3", "property": "elastic stiffness", "method": {"name": "r²SCAN, from the stresses under strains of about 1% with the atoms relaxed, at 0 K", "program": "dft", "known_error": "In our tests of r²SCAN on semiconductors and insulators without moments, the bulk modulus was typically 6% from the measured one (167 crystals), and the shear modulus 4%, mostly too high (57)."}, "notes": ["The constants are the independent ones, in Voigt's notation, with x along a and y in the plane of a and b.", "The first three moduli are a polycrystal's, as Hill's means of Reuss's and Voigt's bounds, and they give the sound speeds and the Debye temperature. The hydrostatic bulk modulus is a single crystal's, in the limit of zero pressure. The minimum conductivity is Cahill's estimate of what vibrations alone would carry in the same solid fully disordered, at high temperature, and isn't the crystal's.", "An elastically stable crystal can still have unstable vibrations.", "The values leave out spin–orbit coupling."], "caution": "The crystal's structure or ground state is in some doubt; see the notes after the results.", "structure": {"cell": {"a": 8.386, "c": 22.653}, "sites": [["Bi", "3a", 0, 0, 0.0019], ["Bi", "3a", 0, 0, 0.4711], ["Ti", "3a", 0, 0, 0.1577], ["Ti", "3a", 0, 0, 0.64], ["Ti", "3a", 0, 0, 0.8406], ["P", "9b", 0.0187, 0.7263, 0.7445], ["P", "9b", 0.0208, 0.3347, 0.915], ["O", "9b", -0.0136, 0.179, 0.2004], ["O", "9b", 0.0456, 0.8261, 0.6858], ["O", "9b", 0.0865, 0.8489, 0.4181], ["O", "9b", 0.078, 0.8665, 0.7938], ["O", "9b", 0.1131, 0.3261, 0.9708], ["O", "9b", 0.1925, 0.4471, 0.5541], ["O", "9b", 0.1851, 0.4599, 0.2556], ["O", "9b", 0.1628, 0.1843, 0.0836]], "relaxed_in": "r²SCAN", "starting_structure": "a calculated one from the Materials Project"}, "values": {"bulk_modulus_GPa": 59.7, "shear_modulus_GPa": 32.8, "young_modulus_GPa": 83.2, "poisson_ratio": 0.27, "elastically_stable": true, "elastic_constants_GPa": {"C11": 97.6, "C12": 25.8, "C13": 48.9, "C33": 100, "C44": 38.8, "C14": 7.0, "C15": 0.8}, "density_g_per_cm3": 4.08, "hydrostatic_bulk_modulus_GPa": 59.2, "bulk_modulus_bounds_GPa": [59.2, 60.3], "shear_modulus_bounds_GPa": [31.5, 34.2], "universal_anisotropy_index": 0.44, "bulk_over_shear_modulus": 1.82, "young_moduli_along_x_y_z_GPa": [72.3, 72.3, 61.5], "linear_compressibilities_along_x_y_z_per_TPa": [6.77, 6.77, 3.37], "longitudinal_sound_speed_km_per_s": 5.03, "transverse_sound_speed_km_per_s": 2.83, "mean_sound_speed_km_per_s": 3.15, "debye_temperature_K": 398, "minimum_lattice_thermal_conductivity_W_per_m_K": 1.1}, "ground_state": {"method": "r²SCAN", "program": "dft", "energy_above_hull_meV_per_atom": 66, "magnetic_order": "none"}, "notes_on_the_results": {"notes": ["The remaining notes are on the crystal's structure and ground state.", "The crystal's relaxation moved far from the starting structure.", "Without spin–orbit coupling, a wide gap in r²SCAN of an oxide of Bi is typically within about 10% of the measured edge of absorption."]}, "run_times": {"this_property": ["r²SCAN relaxation in a fixed cell for the elastic constants, 5 runs (35 atoms, 50 k-points): from 34 s (4 steps) to 2.6 min (7 steps) on 16 vCPUs, summing to 9.1 min."]}}